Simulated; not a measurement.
{"formula": "Ti2N", "space_group": "P4_2/mnm", "property": "shifts of the vibrations at Γ with pressure", "method": {"name": "harmonic modes at Γ, from force constants by perturbation theory in r²SCAN, in cells with 2% less and more volume, with the shape and atoms relaxed", "program": "The DFT code, with our own scripts for the modes and their slopes", "known_error": "In our only test on a metal, Sb, the slope was nearly twice the measured one, while in 14 insulators without moments, half of 62 measured slopes, all under 10 cm⁻¹ per GPa, were met within 0.4."}, "notes": ["A Grüneisen parameter is −d ln ν/d ln V, and a slope is that times the frequency over the bulk modulus, both at zero pressure and 0 K.", "In our tests, two codes' Grüneisen parameters differed by up to 0.15 for lines above 170 cm⁻¹, and mostly by up to 0.4 for those from 90 to 150, and none under 90 was compared. For a line near 90 cm⁻¹ that pressure softens fast, they were −5.9 and −4.4.", "The k-points can move a metal's low modes far: in our tests a denser mesh raised one by half in one metal, and made a large imaginary one real in another."], "caution": "Some of these results are doubtful; see the notes after them.", "structure": {"cell": {"a": 4.936, "c": 3.022}, "sites": [["Ti", "4f", 0.2968, 0.2968, 0], ["N", "2a", 0, 0, 0]], "relaxed_in": "r²SCAN", "starting_structure": "a measured one from the Crystallography Open Database"}, "values": {"highest_mode_slope_cm-1_per_GPa": 4.7, "highest_mode_gruneisen_parameter": 1.57, "least_gruneisen_parameter_of_modes_from_50_cm-1": -1.5, "modes": [{"frequency_cm-1": 81, "symmetry": "B1g", "allowed_in": "Raman", "gruneisen_parameter": -1.5, "slope_cm-1_per_GPa": -0.6, "kinetic_energy_and_motion": "Ti 100%"}, {"frequency_cm-1": 254, "symmetry": "A2g", "allowed_in": "neither Raman nor infrared", "gruneisen_parameter": 1.78, "slope_cm-1_per_GPa": 2.1, "kinetic_energy_and_motion": "Ti 100%"}, {"frequency_cm-1": 264, "symmetry": "Eg", "allowed_in": "Raman", "gruneisen_parameter": 1.6, "slope_cm-1_per_GPa": 2.0, "kinetic_energy_and_motion": "Ti 100%"}, {"frequency_cm-1": 279, "symmetry": "Eu", "allowed_in": "infrared", "gruneisen_parameter": 1.21, "slope_cm-1_per_GPa": 1.6, "kinetic_energy_and_motion": "Ti 94%"}, {"frequency_cm-1": 282, "symmetry": "B1u", "allowed_in": "neither Raman nor infrared", "gruneisen_parameter": 0.85, "slope_cm-1_per_GPa": 1.1, "kinetic_energy_and_motion": "Ti 90%"}, {"frequency_cm-1": 304, "symmetry": "A1g", "allowed_in": "Raman", "gruneisen_parameter": 2.0, "slope_cm-1_per_GPa": 2.8, "kinetic_energy_and_motion": "Ti 100%"}, {"frequency_cm-1": 412, "symmetry": "B2g", "allowed_in": "Raman", "gruneisen_parameter": 1.74, "slope_cm-1_per_GPa": 3.3, "kinetic_energy_and_motion": "Ti 100%"}, {"frequency_cm-1": 530, "symmetry": "Eu", "allowed_in": "infrared", "gruneisen_parameter": 1.6, "slope_cm-1_per_GPa": 3.9, "kinetic_energy_and_motion": "N 95%; stretches Ti–N"}, {"frequency_cm-1": 599, "symmetry": "B1u", "allowed_in": "neither Raman nor infrared", "gruneisen_parameter": 1.63, "slope_cm-1_per_GPa": 4.5, "kinetic_energy_and_motion": "N 90%; stretches Ti–N"}, {"frequency_cm-1": 605, "symmetry": "Eu", "allowed_in": "infrared", "gruneisen_parameter": 2.06, "slope_cm-1_per_GPa": 5.8, "kinetic_energy_and_motion": "N 86%; stretches Ti–N"}, {"frequency_cm-1": 644, "symmetry": "A2u", "allowed_in": "infrared", "gruneisen_parameter": 1.57, "slope_cm-1_per_GPa": 4.7, "kinetic_energy_and_motion": "N 87%; stretches Ti–N"}], "bulk_modulus_GPa": 216, "percent_change_of_axes_for_1_percent_of_volume": {"a": 0.35, "c": 0.3}}, "ground_state": {"method": "r²SCAN", "program": "dft", "energy_above_hull_meV_per_atom": 0, "magnetic_order": "none"}, "notes_on_the_results": {"notes": ["If it's really a metal, free electrons largely hide the infrared lines.", "A separate calculation of its harmonic spectrum, by frozen waves, found no imaginary mode at its own wavevectors."]}, "run_times": {"this_property": ["r²SCAN relaxation in a fixed cell, 4 runs (6 atoms, 1,100 k-points): from 6 s to 11 s (both of those: 3 steps) on 16 vCPUs (AMD EPYC), summing to 33 s.", "r²SCAN relaxation in a fixed cell (6 atoms, 1,100 k-points, 2 steps): 17 s on 4 vCPUs (AMD EPYC).", "r²SCAN DFPT Γ-point phonons with their ground state, 3 runs (6 atoms, 1,100 k-points): 71 s to 2.8 min each on 16 vCPUs, summing to 6.5 min.", "Together these used 1.9 vCPU-hours."]}}